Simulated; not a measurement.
{"formula": "HfAl", "space_group": "Cmcm", "property": "relaxed structure and formation energy", "method": {"name": "r²SCAN", "program": "dft", "known_error": "On alloys and other crystals with few anions or none in our tests, it missed measured formation enthalpies by 0.05 eV per atom and volumes by 1.5% on average."}, "notes": ["A learned potential took the relaxation's first steps, and DFT finished it. No distortion of lower symmetry was looked for, except any that an order of spins or orbitals brings, so the crystal may be unstable against one.", "The values with spin–orbit coupling rest on a further run, with no atom moved. All the others leave it out.", "The hull is built from a list of measured and predicted phases of these elements, in the same method. Most of those were relaxed by a learned potential and then loosely by DFT, which in a few left the potential's cell as it was.", "In our tests the cohesive energies of 22 transition metals missed by 0.4 eV per atom on average, and a compound carries its elements' errors in proportion.", "The states at the Fermi level are averaged over about 0.1 eV.", "The formation energy is relative to hcp Hf and fcc Al."], "values": {"formation_energy_eV_per_atom": -0.454, "energy_above_hull_meV_per_atom": 20, "cohesive_energy_eV_per_atom": 5.43, "band_gap_eV": 0.0, "states_at_fermi_level_per_eV_per_atom": 0.51, "unenhanced_sommerfeld_coefficient_mJ_per_K2_per_mol_of_atoms": 1.21, "density_g_per_cm3": 9.09, "volume_Å3_per_atom": 18.77, "magnetic_order": "none", "formation_energy_with_spin_orbit_eV_per_atom": -0.456, "band_gap_with_spin_orbit_eV": 0.0, "states_at_fermi_level_with_spin_orbit_per_eV_per_atom": 0.52, "dimensions_of_bonding": 3, "is_polar": false, "nearest_neighbours_Å": {"Al–Al": 2.62, "Hf–Al": 2.86}, "neighbours": {"Hf": "7 Al (4 at 2.86, 1 at 2.89 and 2 at 3.00 Å) and 6 Hf (2 at 3.25 and 4 at 3.28 Å)", "Al": "4 Al (2 at 2.62 and 2 at 3.25 Å) and 7 Hf (4 at 2.86, 1 at 2.89 and 2 at 3.00 Å)"}, "lowest_mixture_of_other_formulas": [{"formula": "Hf6Al7", "space_group": "R-3m", "share_of_atoms": 0.65, "formation_energy_eV_per_atom": -0.489, "structure_is_from": "Alexandria"}, {"formula": "Hf4Al3", "space_group": "P6/mmm", "share_of_atoms": 0.35, "formation_energy_eV_per_atom": -0.446, "structure_is_from": "the Materials Project"}], "energy_above_that_mixture_meV_per_atom": 20}, "measured": ["The measured melting point is 2073 K (quoted by Gilev et al., 2021).", "Measured: density 9.07 g/cm³ (Bf type, powder, X-ray density from cell).", "Measured: density 8.97 g/cm³ (Bf type, powder, directly measured density).", "Measured: formation enthalpy -79.79 kJ/mol (direct synthesis calorimetry).", "Measured: formation enthalpy -79.79 kJ/mol, or -0.4135 eV/atom (direct synthesis calorimetry)."], "structure": {"cell": {"a": 3.25, "b": 10.818, "c": 4.272}, "sites": [["Hf", "4c", 0, 0.1627, 0.25], ["Al", "4c", 0, 0.4298, 0.25]], "relaxed_in": "r²SCAN", "before_relaxation": {"source": "a calculated one from the Materials Project", "space_group": "Cmcm", "cell": {"a": 3.263, "b": 10.799, "c": 4.248}, "sites": [["Hf", "4c", 0, 0.1632, 0.25], ["Al", "4c", 0, 0.4296, 0.25]]}}, "notes_on_the_results": {"notes": ["Learned potentials relaxed some other structures of this formula and put them higher, and DFT didn't calculate them, so one may still be lower. The nearest are in space groups Pbcm and P4/mmm, and are estimated to lie about 45 and 50 meV per atom higher.", "The relaxed crystal is itself among the listed phases, one from the Materials Project, and the Materials Project or the COD lists a sample in its space group.", "No lower state came from starting with parallel spins."]}, "run_times": {"relaxation_and_ground_state": ["r²SCAN single point, 4 runs (4 atoms): from 3 s (480 k-points, light settings) to 13 s (480 k-points, spin-polarised, light settings) on 4 vCPUs (AMD EPYC), summing to 36 s.", "r²SCAN relaxation (4 atoms, 480 k-points, 5 steps): 16 s on 4 vCPUs (AMD EPYC).", "r²SCAN relaxation (4 atoms, 2,880 k-points, 6 steps): 33 s on 16 vCPUs (AMD EPYC).", "r²SCAN single point with band energies (4 atoms, 576 k-points, bands at 428 k-points): 14 s on 4 vCPUs (AMD EPYC).", "r²SCAN single point with density of states (4 atoms, 1,944 k-points): 21 s on 4 vCPUs (AMD EPYC).", "r²SCAN+SOC single point with density of states (4 atoms, 1,944 k-points): 41 s on 16 vCPUs (AMD EPYC).", "Together these used 26 vCPU-minutes."]}}